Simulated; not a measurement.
{"formula": "Ba2NdSbO6", "space_group": "R-3", "property": "doping limits", "method": {"name": "r²SCAN supercells of the charged native defects, at one k-point, corrected for their size, and set against HSE06's band edges", "program": "VASP 6.6.1, with our DFT code for the band edges and the permittivity, and pydefect 0.10.1 for the correction", "known_error": "Where two crystals' limits differed by 0.75 eV or more, the one with the lower value had reached the higher measured carrier density in 26 of 26 p-type pairs, mostly against three oxides, and 36 of 47 n-type ones, and in wide gaps the limits can be too hopeful by 0.7 eV or more."}, "notes": ["The limits are from vacancies of Ba, Nd, Sb and O; interstitial Ba, Nd, Sb and O; the antisites O on Ba, O on Nd, O on Sb, Ba on O, Nd on O, Nd on Ba, Sb on O, Sb on Ba, Sb on Nd, Ba on Nd and Nd on Sb. Net charges are in brackets, with any spin. With its electrons paired, each is taken at its usual charges, or, if it has none, at growing charges of both signs, up to one that is too great for it, and beyond 4 only as far as its ions' full charges lead. Unpaired electrons are tried where one of those states has a level for them. A listed state needn't be the defect's stable one anywhere in the gap, and at a high charge may include carriers that the host traps beside it. The supercell has 60 atoms, and its images lie 10.5 Å apart. There, at one mean-value k-point, away from Γ, VASP relaxed 119 defect structures with PBEsol, and then, with r²SCAN, each defect's best at each charge that it held. A relaxation stops, often at its first step in the second functional, once it is predicted to gain under 4 meV more in the first or 8 meV in the second, and that gain is counted. One that runs out of steps may have up to 50 meV left. The size correction (after Kumagai and Oba) uses a static permittivity of 21 to 26 by axis.", "A limit is the Fermi level at which the first of these native defects costs nothing, and says nothing of whether a dopant dissolves or is shallow.", "The remaining notes are on the crystal's structure and ground state.", "Nd is calculated as trivalent, with its 4f electrons held in the core, so their moment and levels are left out. Its PAW file is pslibrary's, regenerated with an added f projector that was set by agreement with VASP.", "The gap in r²SCAN is usually too narrow, but the 4f levels that are left out, above all Pr's and Tb's, can really lie inside a wide gap, and make the real one narrower still.", "The ground state's values with spin–orbit coupling are our DFT code's without it, plus the changes that VASP finds in r²SCAN, since our DFT code can't add it with our PAW files that hold 4f electrons in the core."], "caution": "Some of these results are doubtful; see the notes after them.", "values": {"host_band_gap_eV": 5.73, "p_type_limit_above_valence_band_eV": 1.01, "n_type_limit_below_conduction_band_eV": 1.6, "growth_for_these_limits": "the best for each doping"}, "structure": {"cell": {"a": 6.087, "c": 14.798}, "sites": [["Ba", "6c", 0, 0, 0.251], ["Nd", "3a", 0, 0, 0], ["Sb", "3b", 0, 0, 0.5], ["O", "18f", 0.0273, 0.4727, 0.2443]], "relaxed_in": "r²SCAN", "starting_structure": "a calculated one from the Materials Project"}, "ground_state": {"method": "r²SCAN", "program": "our DFT code", "energy_above_hull_meV_per_atom": 0, "magnetic_order_without_4f_moments": "none"}, "notes_on_the_results": {"notes": ["Aligned by the mean electrostatic potential, HSE06's valence-band top lies 0.78 eV below r²SCAN's, and its conduction-band bottom 0.20 eV above r²SCAN's, whose gap is 4.75 eV with the supercell's settings. These values leave out spin–orbit coupling, which hardly changes the ground state's gap. The 4f electrons of Nd are held in the core, so any band edge, level or trapping that they would bring is left out. The chemical potentials are bounded by the crystal's competing phases, calculated in our DFT code with r²SCAN at 0 K, and by O₂ at 1000 K and 1 bar, with free energies from CODATA and the NIST-JANAF tables. Any lower form of its own formula is ignored.", "p-type limit: 1.01 eV, counted from the valence-band top into the gap. With the Fermi level there, the O vacancy (2+) costs nothing. This is in the growth that favours p-type doping most, with chemical potentials, counted from the elements at 0 K, of −4.42 eV for Ba, −7.46 eV for Nd, −5.66 eV for Sb and −1.10 eV for O, in equilibrium with O₂ gas at 1000 K and 1 bar, solid BaO from the Materials Project and solid BaNd₂O₄ from the Materials Project.", "In that growth, with the Fermi level at the valence-band top, the formation energies, in the order in which the donors would pin it, are −2.01 eV for the O vacancy (2+), −1.19 eV for Sb on Nd (2+), −0.38 eV for Nd on Ba (+), 2.06 eV for Sb on O (7+), 2.26 eV for Sb on O (6+, spin 1/2), 1.46 eV for Sb on Ba (3+), 2.46 eV for interstitial Sb (5+), 2.55 eV for Sb on O (5+), 1.59 eV for interstitial Nd (3+), 2.87 eV for O on Sb (4+, spin 1/2), 3.47 eV for interstitial Sb (4+, spin 1/2), 0.89 eV for the O vacancy (+, spin 1/2), 4.40 eV for Sb on O (4+, spin 1/2), 3.47 eV for O on Sb (3+), 3.83 eV for Ba on O (3+, spin 1/2), 4.00 eV for interstitial Sb (3+), 3.13 eV for interstitial Ba (2+), 3.38 eV for Sb on Ba (2+, spin 1/2), 5.39 eV for Nd on O (3+), 2.19 eV for Sb on Nd (+, spin 1/2), 4.53 eV for O on Sb (2+, spin 1/2), 6.97 eV for Sb on O (3+), 5.70 eV for interstitial Nd (2+, spin 1/2), 6.46 eV for Ba on O (2+), 6.81 eV for interstitial Sb (2+, spin 1/2), 3.99 eV for Sb on Ba (+), 8.74 eV for Nd on O (2+, spin 1/2), 9.38 eV for Sb on O (2+, spin 1/2), 5.39 eV for O on Nd (+), 7.06 eV for O on Sb (+, spin 1), 7.80 eV for interstitial Ba (+, spin 1/2), 10.56 eV for Ba on O (+, spin 1/2), 11.84 eV for Sb on O (+) and 12.81 eV for Nd on O (+). For Ba on O (4+), Nd on O (5+) and Nd on O (4+) there is only a rough estimate from PBEsol, by which each would pin the Fermi level later. Around the O vacancy (2+), its nearest Sb (at first 2.00 Å away) moves about 0.1 Å outwards, and its nearest Nd (at first 2.33 Å away) moves about 0.1 Å outwards.", "n-type limit: 1.60 eV, counted from the conduction-band bottom into the gap. With the Fermi level there, the Nd vacancy (3−) costs nothing. This is in the growth that favours n-type doping most, with chemical potentials, counted from the elements at 0 K, of −2.45 eV for Ba, −4.21 eV for Nd, −0.15 eV for Sb and −3.22 eV for O, in equilibrium with solid Nd₂O₃ from the Materials Project, solid BaNd₂O₄ from the Materials Project and solid Ba₃Sb₄O from the Materials Project.", "In that growth, with the Fermi level at the conduction-band bottom, the formation energies, in the order in which the acceptors would pin it, are −4.80 eV for the Nd vacancy (3−), −2.79 eV for the Ba vacancy (2−), −2.58 eV for Nd on Sb (2−), −3.88 eV for O on Ba (4−), −0.83 eV for Ba on Nd (−), −3.99 eV for the Sb vacancy (5−), −1.14 eV for interstitial O (2−), −1.36 eV for interstitial O (3−, spin 1/2), −1.32 eV for O on Ba (3−, spin 1/2), −2.13 eV for O on Sb (6−, spin 1/2), −0.73 eV for the Sb vacancy (4−, spin 1/2), −0.51 eV for O on Nd (4−, spin 1/2), −0.37 eV for O on Nd (3−), −0.24 eV for O on Sb (5−), 1.23 eV for O on Sb (7−), 0.51 eV for the Nd vacancy (2−, spin 1/2), 1.45 eV for O on Ba (2−), 3.15 eV for O on Sb (4−, spin 1/2), 3.17 eV for O on Nd (2−, spin 1/2), 1.73 eV for Nd on Sb (−, spin 1/2), 1.74 eV for interstitial O (−, spin 1/2), 5.52 eV for O on Sb (3−), 9.70 eV for Nd on O (3−), 3.89 eV for Sb on O (−), 8.50 eV for O on Sb (2−, spin 1/2), 5.53 eV for O on Ba (−, spin 1/2), 7.59 eV for O on Nd (−), 11.67 eV for Nd on O (−) and 12.17 eV for O on Sb (−, spin 1). Where a defect costs more at a greater charge, by these energies it never takes that charge with the Fermi level in the gap. For O on Nd (5−), a lower form of O on Sb (5−), Ba on O (2−), Ba on O (4−), a lower form of Nd on O (3−), Nd on O (2−) and Nd on O (4−) there is only a rough estimate from PBEsol, by which each would pin the Fermi level later. Around the Nd vacancy (3−), its 6 nearest O (at first 2.33 Å away) move about 0.05 Å outwards.", "HSE06 often falls short in a gap this wide. DD-RSH-CAM, a hybrid whose exact exchange follows the crystal's screening in r²SCAN, puts the band edges 7.1 eV apart, by our DFT code and without spin–orbit coupling. In oxides that is often 0.5 eV or more too wide. With its edges in place of HSE06's, the same defects would give a p-type limit of 1.96 eV and an n-type limit of 2.06 eV. In our tests on four oxides and nitrides, published n-type limits lay within about 0.2 eV of DD-RSH-CAM's, and three p-type ones between the two hybrids'.", "O on Ba (2+), O on Ba (+), O on Nd (3+) and O on Nd (2+) are left out, since each doesn't hold that charge here, and takes electrons from the valence band or from distant atoms. Sb on O (3−) and Sb on O (2−) are left out, since each doesn't hold that charge here, and gives electrons to the conduction band or to distant atoms. Whether a defect holds a charge was tested only in PBEsol or r²SCAN, so a state that is left out might be held with the Fermi level between r²SCAN's band edge and HSE06's. A hole or an electron in a wide orbital that is made of a band's own states is taken to move with that band's edge from r²SCAN to HSE06. The formation energies above include that change, which is 0.78 eV for the Nd vacancy (2−, spin 1/2)."]}, "run_times": {"this_property": ["Our DFT code, r²SCAN single point (10 atoms, 4×4×4 k-mesh): 4 s on 4 vCPUs (AMD EPYC).", "Our DFT code, HSE06 single point with band energies (10 atoms, 3×3×3 k-mesh, bands at 1 k-point): 17 s on 16 vCPUs (Intel Xeon).", "Our DFT code, r²SCAN single point with band energies (10 atoms, 5×5×5 k-mesh, bands at 4 k-points): 8 s on 4 vCPUs (Intel Xeon).", "Our DFT code, r²SCAN DFPT Γ-point phonons, permittivity and Born charges with their ground state (10 atoms, 4×4×4 k-mesh, 4×4×4 k-mesh for the field's response in a reduced basis, 8×8×8 k-mesh for the sum of the electric susceptibility): 2.8 min on 16 vCPUs (AMD EPYC).", "pydefect, finite-size charge corrections, 186 runs: 1 to 3 s each on 4 vCPUs, summing to 6.8 min.", "Our DFT code, r²SCAN DFPT permittivity and Born charges with their ground state (10 atoms, 4×4×4 k-mesh, 4×4×4 k-mesh for the field's response in a reduced basis, 8×8×8 k-mesh for the sum of the electric susceptibility): 58 s on 16 vCPUs (AMD EPYC).", "Our DFT code, RPA@r²SCAN dielectric matrix at one q-point with its ground state (10 atoms, 4 k-points, 660 empty bands, 150 eV screening cutoff): 9 s on 16 vCPUs (Intel Xeon).", "Our DFT code, DD-RSH-CAM single point (10 atoms, 3×3×3 k-mesh): 15 s on 16 vCPUs (Intel Xeon).", "Our DFT code, DD-RSH-CAM's screened stand-in single point with band energies (10 atoms, 3×3×3 k-mesh, bands at 1 k-point): 19 s on 16 vCPUs (Intel Xeon).", "Its runs, timed or not, include those on the perfect crystal, and any on an element, but not those behind its hull of competing phases."]}}